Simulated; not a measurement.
{"formula": "Ag", "space_group": "P6_3/mmc", "property": "surface energy and work function", "of": {"face": "(1 0 -1 1)", "termination": "half a plane of Ag, with Ag at 1.01 Å and Ag at 1.21 Å beneath it as cut"}, "method": {"name": "r²SCAN on a slab", "program": "dft", "known_error": "In our r²SCAN tests, work functions were 0.2 eV too low on average and up to 0.7 (37 faces of 16 crystals), and five elements' mean surface energies within 21% of measurement; compounds' are untested."}, "notes": ["The surface stress is rough: in our test on one face of a metal, it went from 0.8 to 1.9 N/m with the mesh and the thickness.", "The cut leaves half of one plane on each side, and a face that ends in a whole plane can have very different values.", "The cut breaks 45.6 Ag–Ag (2.90 to 2.91 Å) bonds per nm², for the two new faces together.", "The slab is bare and stoichiometric. A learned potential (PET-OMat) chose its cut and starting positions, from which r²SCAN relaxed it. A reconstruction may have been missed, and no other thickness was tried."], "values": {"surface_energy_J_per_m2": 0.98, "work_function_eV": 4.3, "tensile_surface_stress_averaged_over_directions_N_per_m": 1.0, "outer_atoms_move_out_from_slab_middle_A": {"Ag": -0.14}}, "measured": ["Measured on Ag (Fm-3m): mean surface energy 1.13 J/m².", "Measured on Ag (Fm-3m): mean surface energy 1.14 J/m² (crystal-vapor).", "Measured on Ag (Fm-3m): mean surface energy 1.14 J/m² (crystal-vapour).", "Measured on Ag (Fm-3m): work function 4.3 eV (approximate).", "Measured on Ag (phase not stated): work function 4.64 eV (one particular crystal face)."], "structure": {"cell": {"a": 2.9, "c": 9.504}, "sites": [["Ag", "2a", 0, 0, 0], ["Ag", "2c", "1/3", "2/3", 0.25]], "relaxed_in": "r²SCAN", "starting_structure": "a calculated one from the Materials Project", "slab": {"atoms": 48, "thickness_A": 14.6, "surface_cell": {"a": 2.9, "b": 19.66, "gamma": 90.0}}}, "ground_state": {"method": "r²SCAN", "program": "dft", "energy_above_hull_meV_per_atom": 0, "magnetic_order": "none"}, "notes_on_the_results": {"notes": ["Another cut of this face gives 0.98 J/m², as the mean of its two sides."]}, "run_times": {"this_property": ["The learned potential PET-OMat, first guess at the structure, which DFT may not use (4 atoms): 12 s on 4 vCPUs (AMD EPYC).", "The learned potential PET-OMat, screening and relaxations of candidate slabs, 3 runs (at most 112 atoms): from 28 s (1 face) to 2.3 min (14 faces) on 16 vCPUs (AMD EPYC), summing to 3.5 min.", "r²SCAN relaxation in a fixed cell (8 atoms, 169 k-points, cell with vacuum, 4 steps): 19 s on 4 vCPUs (AMD EPYC).", "r²SCAN relaxation in a fixed cell, 3 runs (cell with vacuum): from 30 s (24 atoms, 52 k-points, 4 steps) to 88 s (48 atoms, 26 k-points, 3 steps) on 16 vCPUs (AMD EPYC), summing to 3.1 min.", "r²SCAN single point, 5 runs: from 11 s (4 atoms, 2,527 k-points) to 1.9 min (8 atoms, 1,539 k-points) on 4 vCPUs (AMD EPYC), summing to 4.1 min.", "r²SCAN single point, 3 runs (cell with vacuum): from 39 s to 1.8 min (both of those: 24 atoms, 114 k-points) on 16 vCPUs (AMD EPYC), summing to 3.6 min.", "Together these used 3.0 vCPU-hours.", "These runs were for 4 cuts of its faces together."]}}